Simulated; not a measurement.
{"formula": "Ba4YU3O12", "space_group": "C2/m", "property": "refractive index and optical absorption", "method": {"name": "r²SCAN+U by independent particles, moved to HSE06's gap, without excitons, local fields, phonons or spin–orbit coupling", "program": "dft", "known_error": "We have no test on magnets, and in our tests on 54 other crystals with direct gaps over 1.2 eV, it missed the refractive index measured below the gap by 3% on average."}, "notes": ["In a magnet one shift for all transitions is crude, and those within an ion's own shell, which colour many such crystals, are missing. With uranium, spin–orbit coupling could lower the edge by anything from almost nothing to about 1.2 eV, and no value from this spectrum is corrected for that. If p, d or f levels of uranium form a band edge, spin–orbit coupling mixes them, which can brighten a weak or forbidden transition, though not one that parity forbids, and can shrink the spread between polarisations. r²SCAN+U misplaces the f levels of uranium, so the transitions from or to them are unreliable.", "Spin–orbit coupling, which is left out, splits a partly filled f shell, and may change the gap and this spectrum markedly.", "The onsets share the error of HSE06's gap. We have no test on such magnets, and in our tests on four magnetic dioxides of actinides HSE06 missed the measured gap by 0.3 eV on average.", "Coordinates of k are in the reciprocal axes of the conventional cell.", "The remaining notes are on the crystal's structure and ground state.", "The ground state's moments on uranium are the spins alone, without the orbital moments that spin–orbit coupling brings. The real moments on uranium, and their order, may be quite different, or they may vanish.", "In our tests on UO₂, CeO₂ and CeF₃, the gap in r²SCAN+U was about 1 to 3 eV too narrow (against the measured gaps in Chen and Kaltsoyannis, J. Phys. Chem. C 126, 11426, 2022; Lukens et al., Chemical Science, 2023; and Itoh et al., Journal of Luminescence, 2009).", "With spin–orbit coupling a gap in r²SCAN+U is usually too narrow, so it needn't be nearer the real one than the gap without.", "r²SCAN+U can choose the wrong magnetic order, or give one to a crystal that really has none.", "With a U, an order of the f orbitals can distort a crystal far more than it really does."], "caution": "The crystal's structure or ground state is in some doubt; see the notes after the results.", "structure": {"cell": {"a": 8.743, "b": 12.496, "c": 7.605, "beta": 124.75}, "sites": [["Ba", "2a", 0, 0, 0], ["Ba", "2b", 0, 0.5, 0], ["Ba", "4f", 0.25, 0.25, 0.5], ["Y", "2c", 0, 0, 0.5], ["U", "2d", 0, 0.5, 0.5], ["U", "4e", 0.25, 0.25, 0], ["O", "4g", 0, 0.2135, 0], ["O", "4i", 0.2241, 0, 0.4314], ["O", "8j", 0.0783, 0.3778, 0.7382], ["O", "8j", 0.1614, 0.1286, 0.7509]], "relaxed_in": "r²SCAN+U (U = 1 eV on uranium)", "starting_structure": "a calculated one from the Alexandria database"}, "values": {"refractive_index_at_long_wavelengths": 2.07, "electronic_permittivity": 4.28, "refractive_index_at_589_nm": 2.34, "refractive_index_at_589_nm_by_polarisation": {"at 5° from a": 2.14, "nearly perpendicular to the ab plane": 2.33, "along b": 2.54}, "birefringence_at_long_wavelengths": 0.058, "birefringence_at_589_nm": 0.396, "abbe_number": null, "onset_of_direct_absorption_at_1_per_μm_eV": 2.13, "onset_above_band_gap_eV": 0.04, "onset_of_direct_absorption_at_10_per_μm_eV": 2.26, "direct_absorption_at_589_nm_per_μm": 0, "efficiency_of_an_ideal_solar_cell_0.5_μm_thick_by_direct_absorption_percent": 18.9}, "ground_state": {"method": "r²SCAN+U", "program": "dft", "energy_above_hull_meV_per_atom": 17, "magnetic_order": "ferromagnetic", "kind_of_order_is_decided_in_this_method": false}, "notes_on_the_results": {"notes": ["Every transition is moved up by 0.93 eV, which makes the least direct gap 2.12 eV, as in HSE06. The band gap in HSE06 is 2.09 eV, and without phonons nothing is absorbed between the two.", "The transition across r²SCAN+U's least direct gap, at the zone-boundary point k = (0, 0, 0.5), is weak: its Kane energy 2|p|²/m is 0.17 eV, as a mean over polarisations. No transition at that point up to 3.0 eV higher has a mean Kane energy of 1 eV.", "Some polarisation reaches 1 per μm at 2.12 eV, and at 2.22 eV all of them do, a spread of 0.11 eV. The first polarisation lies along b and the last at 26° from c, 90° apart.", "Up to 9 eV, the mean ε₂, smoothed by 0.1 eV, has peaks of 1.6 at 2.3 eV, 0.85 at 2.8 eV, 0.41 at 3.6 eV and 6.5 at 8.2 eV.", "The mean index doesn't rise from 656 nm to 486, where it is 2.19 and 1.94, so it has no Abbe number.", "Sunlight (AM1.5G) offers 12.6 mA/cm² above the band gap of 2.09 eV, of which a film 500 nm thick on a mirror, with no reflection at its front, absorbs 11.4. With only the radiative loss of a perfect absorber with that gap, a film's efficiency would be 18.9%.", "The remaining notes are on the crystal's structure and ground state.", "The crystal's relaxation began in space group Im-3m with 20 atoms in the primitive cell, and didn't keep that symmetry.", "The magnetic order is undecided, since the lowest states are too close to rank with confidence.", "The gap depends on the order: in r²SCAN+U and on the same k-points, another state, with opposed spins and no net moment, has a gap that is 0.08 eV wider."]}, "run_times": {"this_property": ["HSE06 single point with band energies, 2 runs (20 atoms, 3×3×3 k-mesh, bands at 5 k-points, spin-polarised): 7.0 to 14 min each on 16 vCPUs (Intel Xeon).", "PBEsol+U single point, 2 runs (20 atoms, 8 k-points, spin-polarised): 32 s to 2.7 min each on 4 vCPUs (Intel Xeon).", "PBEsol+U search for the lowest filling of the orbitals (20 atoms, 8 k-points, spin-polarised, light settings): 3.8 min on 4 vCPUs (Intel Xeon).", "r²SCAN+U single point with independent-particle optics, 2 runs (20 atoms, 108 k-points, spin-polarised): 1.9 min (1 k-point for the optics, 89 empty bands) and 25 min (130 empty bands, k·p interpolation between the k-points) on 16 vCPUs (Intel Xeon).", "Together these used 13 vCPU-hours."]}}